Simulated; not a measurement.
{"formula": "CdZn3Se4", "space_group": "P-4m2", "property": "point defect", "of": {"defect": "Se on Cd's site"}, "method": {"name": "r²SCAN+rVV10 supercell at one k-point, searched from several starting structures in PBEsol, corrected for its size, and set against HSE06's band edges", "program": "VASP 6.6.1, with our DFT code for the band edges and the permittivity, and pydefect 0.10.1 for the correction", "known_error": "This sort of defect wasn't checked systematically, but donors' levels deeper than 0.1 eV were 0.4 eV from measured ones on average, and anion vacancies' 0.6 eV; formation energies were 0.5 eV off for Schottky and Frenkel pairs, nearly all in halides, and a like calculation of neutral oxygen vacancies was 0.8 eV off."}, "notes": ["Charges from +4 to −2 were calculated, in a supercell of 64 atoms whose images lie 11.5 Å apart. There, at one mean-value k-point, away from Γ, VASP relaxed 25 defect structures with PBEsol, and then, with r²SCAN+rVV10, the best at each charge that the defect held. A relaxation stops, often at its first step in the second functional, once it is predicted to gain under 4 meV more in the first or 8 meV in the second, and that gain is counted. One that runs out of steps may have up to 50 meV left. The size correction (after Kumagai and Oba) uses a static permittivity of 9.5 to 9.6 by axis.", "The remaining notes are on the crystal's structure and ground state.", "The gap in r²SCAN+rVV10 is typically 20 to 30% too narrow, by our tests."], "caution": "Some of these results are doubtful; see the notes after them.", "values": {"host_band_gap_eV": 2.11, "stable_charges": [2, 1, 0, -1, -2], "transition_levels": [{"charges": "+2/+1", "above_valence_band_eV": 0.03, "below_conduction_band_eV": 2.07}, {"charges": "+1/0", "above_valence_band_eV": 0.48, "below_conduction_band_eV": 1.63}, {"charges": "0/-1", "above_valence_band_eV": 1.61, "below_conduction_band_eV": 0.49}, {"charges": "-1/-2", "above_valence_band_eV": 1.7, "below_conduction_band_eV": 0.4}], "formation_energy_with_fermi_level_at_valence_band_top_eV": {"+2": 0.89, "+1": 0.92, "0": 1.4, "-1": 3.02, "-2": 4.72}, "formation_energy_with_fermi_level_in_mid_gap_eV": 1.4, "growth_for_these_energies": {"favours_the_defect": "most", "chemical_potentials_from_elements_at_0_K_eV": {"Se": 0.0, "Cd": -1.45}, "in_equilibrium_with": ["the phases into which the crystal would decompose, in its place", "elemental Se", "solid ZnSe from the Materials Project"]}, "opposite_growth": {"chemical_potentials_from_elements_at_0_K_eV": {"Se": -1.45, "Cd": 0.0}, "in_equilibrium_with": ["the phases into which the crystal would decompose, in its place", "elemental Cd", "solid ZnSe from the Materials Project"], "adds_to_formation_energy_eV": 2.91}, "unpaired_electrons": {"+2": 0, "+1": 1, "0": 0, "-1": 1, "-2": 0}, "capture_of_a_carrier": {"charge_before": -1, "captures": "hole", "zero_phonon_line_eV": 1.61, "relaxation_energy_eV": 1.01, "mean_phonon_energy_meV": 10, "huang_rhys_factor": 98.8, "classical_barrier_to_nonradiative_capture_eV": 0.09, "emission_peak_if_radiative_eV": 0.61, "emission_width_at_300_K_eV": 0.54}}, "structure": {"cell": {"a": 4.051, "c": 11.604}, "sites": [["Cd", "1a", 0, 0, 0], ["Zn", "1d", 0, 0, 0.5], ["Zn", "2f", 0.5, 0.5, 0.2616], ["Se", "2g", 0, 0.5, 0.1432], ["Se", "2g", 0, 0.5, 0.6192]], "relaxed_in": "r²SCAN+rVV10", "starting_structure": "a calculated one from the Alexandria database"}, "ground_state": {"method": "r²SCAN+rVV10", "program": "our DFT code", "energy_above_hull_meV_per_atom": 10, "magnetic_order": "none"}, "notes_on_the_results": {"notes": ["Aligned by the mean electrostatic potential, HSE06's valence-band top lies 0.31 eV below r²SCAN+rVV10's, and its conduction-band bottom 0.26 eV above r²SCAN+rVV10's, whose gap is 1.54 eV with the supercell's settings. Unless it is said below, a deep level stays put while those edges move, so its depth changes by that edge's shift.", "At a charge of +2, it has 4 Se at 2.49 to 2.65 Å, where Cd had 4 Se at 2.62 Å. At a charge of +1, with one unpaired electron and 78% of the atoms' spin on two Se, it has 4 Se at 2.51 to 3.06 Å, where Cd had 4 Se at 2.62 Å, and lies 0.6 Å off the site. At a charge of 0, it has 3 Se at 2.49 to 2.74 Å, where Cd had 4 Se at 2.62 Å (of which 1 Se is now 3.33 Å away), and lies 0.9 Å off the site. At a charge of −1, with one unpaired electron and 78% of the atoms' spin on two Se, it has 3 Se at 2.52 to 3.00 Å and 1 Cd at 2.88 Å, where Cd had 4 Se at 2.62 Å (of which 1 Se is now 3.35 Å away), and lies 1.2 Å off the site. At a charge of −2, it has 2 Se at 2.46 to 2.79 Å and 1 Cd at 2.66 Å, where Cd had 4 Se at 2.62 Å (of which 2 Se are now 3.40 Å away), and lies 1.5 Å off the site, and one Se atom has moved 0.8 Å away from the defect's site.", "These energies put the crystal 10 meV per atom above its competing phases of other formulas, which is within the functional's error, so it is taken as level with them, which narrows the chemical potentials' range or fixes them.", "At a charge of −1 the defect can capture a hole from the valence-band top, which frees 1.61 eV. The atoms then move, by 13.2 amu^½ Å in mass-weighted distance, and give 1.01 eV to phonons, so the emission peaks at 0.61 eV. Of that relaxation, 0.07 eV is the correction for the cell's size, mostly for the ions' polarisation beyond it. The motion and its forces are only those within the cell. By the forces that set off that motion, the phonons' mean energy is 10 meV, and so the Huang–Rhys factor is 99. That makes the band 0.24 eV wide at half its height in the cold, and 0.54 eV at 300 K. The two states' parabolas cross 0.09 eV up, which is the classical barrier to capture without light. Any error in HSE06's gap passes into these energies. Stiff modes rule the phonons' mean energy, so the Huang–Rhys factor is a lower bound. In our tests in GaN, this method's emission peaks were 0.15 to 0.9 eV too low.", "That near the valence-band top, and at so high a charge, (+2/+1) may not lie in the gap at all, given the error of the correction for the cell's size.", "The level (+2/+1) lies inside r²SCAN's own valence band, and would leave the gap if it moved with that edge to HSE06's. The charge −1 is stable by only 0.04 eV, which is within this method's error, so it may not be stable at all. Places off the site weren't searched at a charge of +4, and so small an ion may lie lower at one. Only the nearest neighbours are listed, so longer bonds may be left out."]}, "run_times": {"this_property": ["Our DFT code, r²SCAN single point, 2 runs (8 atoms): 9 s (50 k-points) and 14 s (196 k-points) on 4 vCPUs (AMD EPYC).", "Our DFT code, r²SCAN single point with band energies, 3 runs (8 atoms): from 7 s (50 k-points, bands at 3 k-points) to 16 s (50 k-points, bands at 58 k-points) on 4 vCPUs (AMD EPYC), summing to 33 s.", "Our DFT code, HSE06 single point (8 atoms, 50 k-points): 25 s on 16 vCPUs (AMD EPYC).", "Our DFT code, r²SCAN DFPT Γ-point phonons, permittivity and Born charges with their ground state (8 atoms, 100 k-points, 324-point k-mesh for the density and further k-points of its own for the field's response): 54 s on 16 vCPUs (AMD EPYC).", "pydefect, finite-size charge corrections, 24 runs: 2 to 3 s each on 4 vCPUs (AMD EPYC), summing to 58 s.", "Its runs, timed or not, include those on the perfect crystal, and any on an element, but not those behind its hull of competing phases."]}}